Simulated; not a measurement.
{"formula": "Sr2PtZnN", "space_group": "P2_1/m", "property": "Bader charges", "method": {"name": "r²SCAN, with Bader's analysis of the density", "program": "our DFT code", "known_error": "In our tests on over 100 crystals, our DFT code's and VASP's mean charges of an element differed by 0.01 e in the median, and by about 0.3 e at most, in perchlorates, where our DFT code's match a calculation with all the electrons."}, "notes": ["A Bader charge is not an oxidation state: in a salt it's usually smaller, and in an alloy it also counts how the atoms share the space.", "Our own script averages the atoms' charges, and gives any maximum of the density on a bond between two like atoms of a non-metal or metalloid to those atoms.", "Electrons between the atoms, as in an electride, count as an atom's unless the density has a maximum there.", "The values leave out spin–orbit coupling."], "structure": {"cell": {"a": 6.812, "b": 4.039, "c": 8.508, "beta": 108.62}, "sites": [["Sr", "2e", 0.1697, 0.25, 0.3768], ["Sr", "2e", 0.2075, 0.25, 0.9656], ["Pt", "2e", 0.6852, 0.25, 0.3046], ["Zn", "2e", 0.5313, 0.25, 0.7387], ["N", "2e", 0.8235, 0.25, 0.8282]], "relaxed_in": "r²SCAN", "starting_structure": "a calculated one from the Alexandria database"}, "values": {"mean_charges_e": {"Sr": 1.42, "Pt": -1.46, "Zn": 0.37, "N": -1.74}, "mean_basin_volumes_Å3": {"Sr": 19.2, "Pt": 36.6, "Zn": 16.9, "N": 19.0}}, "ground_state": {"method": "r²SCAN", "program": "our DFT code", "energy_above_hull_meV_per_atom": 74, "magnetic_order": "none"}, "run_times": {"this_property": ["Our DFT code, r²SCAN single point with Bader charges (10 atoms, 384 k-points): 15 s on 16 vCPUs (AMD EPYC)."]}}